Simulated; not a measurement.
{"formula": "Eu2(CN2)Br2", "space_group": "C2/m", "property": "refractive index and optical absorption", "method": {"name": "r²SCAN by independent particles, moved to HSE06's gap, without excitons, local fields, phonons or spin–orbit coupling", "program": "dft", "known_error": "We have no test on magnets, and in our tests on 54 other crystals with direct gaps over 1.2 eV, it missed the refractive index measured below the gap by 3% on average."}, "notes": ["The onsets share the error of HSE06's gap. In our tests on three rock-salt chalcogenides of divalent europium, HSE06's gap was 1 to 1.5 eV narrower than the measured one, and we have no test on its other compounds.", "Coordinates of k are in the reciprocal axes of the conventional cell.", "The remaining notes are on the crystal's structure and ground state.", "r²SCAN can make the volume of a compound of divalent Eu 5% too small.", "r²SCAN puts europium's filled 4f states too high, so the real gap may be much wider than r²SCAN's.", "r²SCAN can choose the wrong magnetic order, or give one to a crystal that really has none."], "caution": "Some of these results are doubtful; see the notes after them.", "values": {"refractive_index_at_long_wavelengths": 1.92, "electronic_permittivity": 3.7, "refractive_index_at_589_nm": 1.99, "refractive_index_at_589_nm_by_polarisation": {"at 21° from c": 1.91, "along b": 1.93, "at 14° from a": 2.13}, "birefringence_at_long_wavelengths": 0.208, "birefringence_at_589_nm": 0.223, "abbe_number": 14, "onset_of_direct_absorption_at_1_per_μm_eV": 3.28, "onset_above_band_gap_eV": 0.2, "onset_of_direct_absorption_at_10_per_μm_eV": 3.36, "direct_absorption_at_589_nm_per_μm": 0, "efficiency_of_an_ideal_solar_cell_0.5_μm_thick_by_direct_absorption_percent": 2.3}, "structure": {"cell": {"a": 9.911, "b": 4.274, "c": 7.445, "beta": 97.5}, "sites": [["Eu", "4i", 0.319, 0, 0.215], ["C", "2a", 0, 0, 0], ["N", "4i", 0.1146, 0, 0.9528], ["Br", "4i", 0.3718, 0, 0.6508]], "relaxed_in": "r²SCAN", "starting_structure": "a calculated one, made by putting other elements into a structure from the Materials Project or the Crystallography Open Database and relaxing it with the learned potential PET-OMat"}, "ground_state": {"method": "r²SCAN", "program": "dft", "energy_above_hull_meV_per_atom": 0, "magnetic_order": "ferromagnetic"}, "notes_on_the_results": {"notes": ["Every transition is moved up by 2.02 eV, which makes the least direct gap 3.17 eV, as in HSE06. The band gap in HSE06 is 3.07 eV, and without phonons nothing is absorbed between the two.", "The transition across r²SCAN's least direct gap, at the zone-boundary point k = (1, 0, 0), is forbidden or nearly so: its Kane energy 2|p|²/m is under 0.01 eV. No transition at that point up to 3.0 eV higher has a mean Kane energy of 1 eV.", "The polarisations' onsets lie close together: their spread, from where one reaches 1 per μm to where all do, is 0.02 eV.", "Up to 10 eV, the mean ε₂, smoothed by 0.1 eV, has peaks of 2.7 at 3.5 eV, 1.7 at 4.1 eV and 0.92 at 5.1 eV.", "Sunlight (AM1.5G) offers 1.5 mA/cm² above the band gap of 3.07 eV, of which a film 500 nm thick on a mirror, with no reflection at its front, absorbs 0.9 by direct transitions. With only the radiative loss of a perfect absorber with that gap, a film's efficiency would be 2.3%. That is as uncertain as the absorption near the edge.", "The shift exceeds the gap that it corrects, so the strength of the absorption near the edge is uncertain. Where that absorption is strong, the index is uncertain too, even at long wavelengths. In a magnet one shift for all transitions is crude, and those within an ion's own shell, which colour many such crystals, are missing. Local fields, which are strong in a molecule or a molecular ion, would lower the index most along its bonds, and can halve the birefringence. r²SCAN misplaces the f levels of Eu, so the transitions from or to them are unreliable."]}, "run_times": {"this_property": ["HSE06 single point with band energies (7 atoms, 50 k-points, bands at 6 k-points, spin-polarised): 21 s on 16 vCPUs (AMD EPYC).", "r²SCAN single point with independent-particle optics (7 atoms, 240 k-points, 120-point k-mesh for the optics, 92 bands, k·p interpolation between the k-points, spin-polarised): 99 s on 4 vCPUs (AMD EPYC).", "r²SCAN single point with independent-particle optics (7 atoms, 240 k-points, 1 k-point for the optics, 35 empty bands, spin-polarised): 73 s on 4 vCPUs (AMD EPYC).", "Together these used 17 vCPU-minutes."]}}